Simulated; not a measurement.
{"formula": "Ca2IrIn3", "space_group": "P6_3/mmc", "property": "plasma frequency and Fermi velocity", "method": {"name": "r²SCAN", "program": "The DFT code and BoltzTraP2 26.3.1", "known_error": "In our tests on 28 metals, its plasma frequencies missed the measured ones by 13% in the median and were mostly too high, most of all in the magnets Fe and FeSn, at 1.7 and 2.6 times the measured."}, "notes": ["BoltzTraP2 interpolated the bands from 1056 irreducible k-points. The sums over the Fermi surface are at 300 K, without spin–orbit coupling. The plasma frequency is Drude's, unscreened. All electrons are taken to have one mean free path λ, which isn't calculated. Correlations that make electrons heavier are left out."], "structure": {"cell": {"a": 5.911, "c": 9.146}, "sites": [["Ca", "4f", "1/3", "2/3", 0.0527], ["Ir", "2a", 0, 0, 0], ["In", "6h", 0.8362, 0.6724, 0.25]], "relaxed_in": "r²SCAN", "starting_structure": "a calculated one from the Alexandria database"}, "values": {"plasma_frequency_eV": 3.58, "rms_fermi_velocity_1e5_m_per_s": 5.1, "resistivity_times_mean_free_path_1e-16_ohm_m2": 20.5, "lowest_plasma_frequency_eV": 3.57, "highest_plasma_frequency_eV": 3.58, "resistivity_times_mean_free_path_along_best_axis_1e-16_ohm_m2": 20.0, "resistivity_times_mean_free_path_along_worst_axis_1e-16_ohm_m2": 21.3}, "ground_state": {"method": "r²SCAN", "program": "dft", "energy_above_hull_meV_per_atom": 41, "magnetic_order": "none"}, "notes_on_the_results": {"notes": ["The plasma frequency is 3.57 eV in the ab plane and 3.58 along c, with a root mean square of 3.58. On their own k-mesh, these sums have 0.43 states per eV and atom at the Fermi level.", "The resistivity times λ is 20.0 × 10⁻¹⁶ Ω m² in the ab plane and 21.3 along c, with a harmonic mean of 20.5."]}, "run_times": {"this_property": ["r²SCAN single point with band energies (12 atoms, 245 k-points, bands at 30 k-points): 23 s on 4 vCPUs (AMD EPYC).", "r²SCAN single point with band energies, 8 runs (12 atoms, 245 k-points): from 12 s (bands at 64 k-points) to 33 s (bands at 320 k-points) on 16 vCPUs (AMD EPYC), summing to 3.3 min.", "BoltzTraP2, band interpolation and Boltzmann transport, 5 runs (12 atoms): from 4 s (5 bands, 30 irreducible k-points) to 14 s (6 bands, 1,056 irreducible k-points) on 4 vCPUs (AMD EPYC), summing to 35 s.", "Together these used 57 vCPU-minutes."]}}